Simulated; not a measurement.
{"formula": "La8InBi5", "space_group": "I-4", "property": "magnetic ordering temperature, exchange couplings and magnons", "method": {"name": "r²SCAN linear response, with a classical Monte Carlo", "program": "The DFT code and UppASD 6.0.2"}, "notes": ["The spins are turned slightly, with all the electrons free to relax, and the energy is mapped on E = −Σ J e·e over pairs of unit vectors, so a positive J favours parallel spins.", "The Curie–Weiss temperature is much rougher than an ordering temperature, and can have the wrong sign where couplings compete.", "A coupling's neighbours are the number of such pairs that an atom of its first site has, on average.", "An element's sites are numbered as they come in the structure.", "The values leave out spin–orbit coupling."], "caution": "Some of these results are doubtful; see the notes after them.", "structure": {"cell": {"a": 9.833, "c": 9.887}, "sites": [["La", "8g", 0.0698, 0.3168, 0.9462], ["La", "8g", 0.0706, 0.1779, 0.3015], ["In", "2a", 0, 0, 0], ["Bi", "2c", 0, 0.5, 0.25], ["Bi", "8g", 0.1236, 0.25, 0.6238]], "relaxed_in": "r²SCAN+rVV10", "starting_structure": "a calculated one from the Alexandria database"}, "values": {"curie_temperature_K": 188, "mean_field_temperature_K": 250, "curie_weiss_temperature_K": 250, "model_keeps_the_order": true, "magnon_bandwidth_meV": 438, "mean_spins_with_what_they_induce_μB": {"La1": 0.42, "La2": 0.49}, "chief_couplings": [{"pair": "La2–La2", "distance_Å": 3.76, "neighbours": 1, "J_meV": 11.4}, {"pair": "La2–La2", "distance_Å": 4.7, "neighbours": 2, "J_meV": 3.9}, {"pair": "La2–La2", "distance_Å": 4.74, "neighbours": 2, "J_meV": 4.5}, {"pair": "La1–La2", "distance_Å": 3.77, "neighbours": 1, "J_meV": 10.4}, {"pair": "La1–La2", "distance_Å": 3.82, "neighbours": 1, "J_meV": 12.1}, {"pair": "La1–La2", "distance_Å": 4.22, "neighbours": 1, "J_meV": 3.4}, {"pair": "La1–La1", "distance_Å": 3.86, "neighbours": 1, "J_meV": 6.1}]}, "ground_state": {"method": "r²SCAN+rVV10", "program": "dft", "energy_above_hull_meV_per_atom": 20, "magnetic_order": "ferromagnetic"}, "notes_on_the_results": {"notes": ["No d or f shell in it has a moment of over 0.25 μB, so the model takes the atoms with the largest moments for its spins. Such moments needn't act as rigid spins, so its temperatures may be far off.", "In this calculation it is a metal.", "All of one atom's couplings add up to: La1 +57.6, La2 +70.3 meV. The model fades them out between 12 and 24 Å, and each sum is of the faded ones, though the chief couplings are given whole. Couplings that aren't listed change these sums markedly.", "In the model this order is stable against every small turn, so no spiral, canting or other order lies lower.", "Moments this small change their size as they turn, which the model leaves out, so the temperatures may be wrong by a factor of two or more.", "The magnons are from linear spin-wave theory without anisotropy, and the stiffness D of ħω = Dq² is 530 meV Å², the geometric mean of three principal values that run from 500 to 600. That is an exchange stiffness A of 1.6 pJ/m. But the long waves depend too much on distant couplings for that to be given as a value. The higher magnons would be broadened by the electrons' spin flips. The model holds these small moments at a fixed size, so its magnons may be far off.", "The response is on a k-mesh of 216 points, with a smearing of 0.1 eV.", "A metal's distant couplings converge slowly. In our test on 142 metals of up to 16 atoms, by the force theorem, a k-mesh 1.5 times as fine, with the couplings faded out by 36 Å, changed the mean-field temperature by a median 1%. It changed those stiffnesses and magnon speeds that we would give as values by a median 3%, and one in ten by over 14%, and it reversed the order's stability against small turns in 9 of the metals.", "The remaining notes are on the crystal's structure and ground state.", "DFT often gives a metal weak moments that the real one lacks, so this one's may not be real."]}, "run_times": {"this_property": ["r²SCAN single point (14 atoms, 32 k-points, spin-polarised, light settings): 33 s on 4 vCPUs (AMD EPYC).", "r²SCAN single point with exchange couplings (14 atoms, 6×6×6 k-mesh, spin-polarised): 19 min on 60 vCPUs (Intel Xeon).", "UppASD, classical Heisenberg Monte Carlo temperature scan with the model's ground state and spin waves (8 spins and 3,808 couplings per cell, supercells of some thousands of spins): 7.6 min on 2 vCPUs (AMD EPYC).", "Together these used 19 vCPU-hours."]}}